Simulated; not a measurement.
{"formula": "VP2O7", "space_group": "P2_1", "property": "Bader charges", "method": {"name": "r²SCAN+U (U = 1 eV on V), with Bader's analysis of the density", "program": "our DFT code", "known_error": "In our tests on over 100 crystals, our DFT code's and VASP's mean charges of an element differed by 0.01 e in the median, and by about 0.3 e at most, in perchlorates, where our DFT code's match a calculation with all the electrons."}, "notes": ["Sites are numbered by element in the order of the structure's list, and are given only where an element's atoms differ by 0.05 e or more.", "A Bader charge is not an oxidation state: in a salt it's usually smaller, and in an alloy it also counts how the atoms share the space.", "Our own script averages the atoms' charges, and gives any maximum of the density on a bond between two like atoms of a non-metal or metalloid to those atoms.", "The remaining notes are on the crystal's structure and ground state.", "r²SCAN+U can choose the wrong magnetic order, or give one to a crystal that really has none.", "A U can give moments to a compound with one d electron that really has none, as it does the metal SrVO₃, and VO₂, whose ions really pair."], "caution": "The crystal's structure or ground state is in some doubt; see the notes after the results.", "values": {"mean_charges_e": {"V": 2.36, "P": 3.9, "O": -1.45}, "charges_of_unlike_sites_e": {"O1": -1.41, "O2": -1.45, "O3": -1.44, "O4": -1.44, "O5": -1.59, "O6": -1.4, "O7": -1.44}, "mean_basin_volumes_Å3": {"V": 6.8, "P": 2.8, "O": 15.6}}, "structure": {"cell": {"a": 4.803, "b": 7.903, "c": 6.893, "beta": 106.02}, "sites": [["V", "2a", 0.2124, 0, 0.2264], ["P", "2a", 0.2332, 0.2688, 0.602], ["P", "2a", 0.3929, 0.682, 0.0094], ["O", "2a", 0.0301, 0.8249, 0.33], ["O", "2a", 0.1359, 0.1668, 0.411], ["O", "2a", 0.1563, 0.5507, 0.9631], ["O", "2a", 0.2797, 0.8603, 0.0146], ["O", "2a", 0.4108, 0.1389, 0.7687], ["O", "2a", 0.4114, 0.1722, 0.1315], ["O", "2a", 0.4252, 0.4191, 0.5905]], "relaxed_in": "r²SCAN+U (U = 1 eV on V)", "starting_structure": "a measured one from the Crystallography Open Database"}, "ground_state": {"method": "r²SCAN+U", "program": "our DFT code", "energy_above_hull_meV_per_atom": 0, "magnetic_order": "ferromagnetic", "kind_of_order_is_decided_in_this_method": false}, "notes_on_the_results": {"notes": ["The basins leave out 4% of the cell, where the density is under 0.001 electrons per bohr³.", "The remaining notes are on the crystal's structure and ground state.", "The magnetic order is undecided, since the lowest states are too close to rank with confidence.", "The gap depends on the order: in r²SCAN+U and on the same k-points, another state, with opposed spins and no net moment, has a gap that is 0.26 eV wider."]}, "run_times": {"this_property": ["Our DFT code, r²SCAN+U single point with Bader charges (20 atoms, 160 k-points, spin-polarised): 30 s on 16 vCPUs (AMD EPYC)."]}}